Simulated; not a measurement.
{"formula": "Ni4FeS4", "space_group": "I-42m", "property": "surface energy and work function", "of": {"face": "(1 0 1)", "terminations": ["Ni, with S at 0.56 Å, Ni at 1.14 Å, S at 1.72 Å and NiFe at 2.29 Å beneath it as cut", "S, with Ni at 0.58 Å, S at 1.16 Å and NiFe at 1.73 Å beneath it as cut"]}, "method": {"name": "r²SCAN on a slab", "program": "dft", "known_error": "In our r²SCAN tests on four faces of Fe and Ni, work functions were 0.25 to 1.0 eV too low, and Fe's mean surface energy matched measurement; other magnets' are untested."}, "notes": ["The slab was started in the crystal's magnetic order, and no other was tried at the face.", "The surface stress is rough: in our test on one face of a metal, it went from 0.8 to 1.9 N/m with the mesh and the thickness.", "The moments are sizes, for each element's outermost atoms, however deep those lie. Each is within a sphere whose radius is about 0.4 of its atom's shortest bond, so a change in that bond at the face changes the value by that alone.", "The cut breaks 13.6 Ni–S (2.20 to 2.23 Å) and 3.4 Ni–Fe (2.57 Å) bonds per nm², for the two new faces together.", "The slab's two sides differ, so its energy and stress are their means, and any pair of numbers is in the order of the terminations.", "The slab is bare and stoichiometric. A learned potential (PET-OMat) chose its cut and starting positions, from which r²SCAN relaxed it, with its middle held. A reconstruction may have been missed, and no other thickness was tried.", "The remaining notes are on the crystal's structure and ground state.", "r²SCAN can give a metal moments that are too large, or that the real one lacks, and can choose the wrong order."], "caution": "Some of these results are doubtful; see the notes after them.", "values": {"mean_surface_energy_J_per_m2": 0.68, "work_function_eV": [5.05, 5.5], "mean_tensile_surface_stress_averaged_over_directions_N_per_m": -1.0, "outer_atoms_move_out_from_slab_middle_A": [{"Ni": -1.64}, {"S": -0.09}], "moment_within_spheres_of_topmost_atoms_μB": [{"Ni": 0.22, "Fe": 2.44}, {"Ni": 0.67, "Fe": 2.53}], "their_moment_within_spheres_in_the_crystal_μB": [{"Ni": 0.5, "Fe": 2.54}, {"Ni": 0.57, "Fe": 2.54}]}, "structure": {"cell": {"a": 5.131, "c": 10.215}, "sites": [["Ni", "4c", 0, 0.5, 0], ["Ni", "4e", 0, 0, 0.2513], ["Fe", "2a", 0, 0, 0], ["S", "8i", 0.2495, 0.2495, 0.3738]], "relaxed_in": "r²SCAN", "starting_structure": "a calculated one from the Open Quantum Materials Database", "slab": {"atoms": 27, "thickness_A": 13.8, "surface_cell": {"a": 5.13, "b": 6.26, "gamma": 114.2}}}, "ground_state": {"method": "r²SCAN", "program": "dft", "energy_above_hull_meV_per_atom": 56, "magnetic_order": "ferrimagnetic"}, "notes_on_the_results": {"notes": ["Relaxing forms new Ni–S bonds of 2.14 Å in place of severed ones.", "It moves Ni atoms by up to 2.4 Å, so the values are of a face that has rearranged, and may no longer end as it was cut.", "Another cut of this face gives 0.64 J/m²."]}, "run_times": {"this_property": ["The learned potential PET-OMat, first guess at the structure, which DFT may not use (9 atoms): 14 s on 4 vCPUs (AMD EPYC).", "The learned potential PET-OMat, screening and relaxations of candidate slabs, 3 runs (at most 96 atoms): from 40 s (1 face) to 5.7 min (12 faces) on 16 vCPUs, summing to 8.0 min.", "r²SCAN relaxation in a fixed cell, 4 runs (spin-polarised, cell with vacuum): from 3.2 min (36 atoms, 32 k-points, 6 steps) to 14 min (54 atoms, 32 k-points, 7 steps) on 16 vCPUs (Intel Xeon), summing to 32 min.", "r²SCAN single point, 8 runs (spin-polarised): from 85 s (36 atoms, 72 k-points, cell with vacuum) to 5.6 min (54 atoms, 55 k-points, cell with vacuum) on 16 vCPUs, summing to 24 min.", "Together these used 17 vCPU-hours.", "These runs were for 4 cuts of its faces together."]}}